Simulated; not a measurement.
{"formula": "NiHCl4", "space_group": "P-1", "property": "band gap", "method": {"name": "HSE06, without phonons or spin–orbit coupling", "program": "dft", "known_error": "In our tests on 44 magnetic insulators of 3d metals, HSE06 missed the measured gap, mostly an edge of absorption, by 0.7 eV on average, and was usually too wide."}, "notes": ["Whether the gap is direct is judged in the zone of the magnetic cell, which is twice as large as the crystal's primitive cell and folds its bands.", "Excitations within a partly filled d shell can absorb light far below this gap.", "The remaining notes are on the crystal's structure and ground state.", "r²SCAN+U+rVV10 can choose the wrong magnetic order, or give one to a crystal that really has none."], "caution": "The crystal's structure or ground state is in some doubt; see the notes after the results.", "values": {"band_gap_eV": 2.95, "gap_type": "indirect", "least_direct_gap_eV": 3.0, "sizes_of_the_largest_moments_within_atomic_spheres_μB": {"Ni": 1.67, "Cl": 0.1}}, "structure": {"cell": {"a": 6.272, "b": 6.183, "c": 7.192, "alpha": 108.72, "beta": 100.01, "gamma": 94.22}, "sites": [["Ni", "2i", 0.2341, 0.4381, 0.4052], ["H", "2i", 0.2009, 0.9316, 0.1852], ["Cl", "2i", -0.0019, 0.5848, 0.152], ["Cl", "2i", 0.0889, 0.7724, 0.5747], ["Cl", "2i", 0.2977, 0.0922, 0.1364], ["Cl", "2i", 0.4681, 0.3636, 0.6573]], "relaxed_in": "r²SCAN+U+rVV10 (U = 2.4 eV on Ni)", "starting_structure": "a calculated one from the Alexandria database"}, "ground_state": {"method": "r²SCAN+U+rVV10", "program": "dft", "energy_above_hull_meV_per_atom": 78, "band_gap_eV": 2.01, "magnetic_order": "antiferromagnetic"}, "notes_on_the_results": {"notes": ["The remaining notes are on the crystal's structure and ground state.", "The crystal's relaxation moved far from the starting structure."]}, "run_times": {"this_property": ["HSE06 single point with band energies (24 atoms, 16 k-points, bands at 7 k-points, spin-polarised): 50 s on 32 vCPUs (Intel Xeon)."]}}